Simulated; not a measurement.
{"formula": "K4CePu3S8", "space_group": "R-3m", "property": "band gap", "method": {"name": "HSE06, without phonons or spin–orbit coupling", "program": "dft", "known_error": "We have no test on such magnets, and in our tests on four magnetic dioxides of actinides HSE06 missed the measured gap by 0.3 eV on average."}, "notes": ["Whether the gap is direct is left open, since the calculated cell is nearly 4 copies of a smaller one, whose bands it folds together.", "HSE06 with spin–orbit coupling isn't set up here for magnets.", "Spin–orbit coupling, which is left out, splits a partly filled f shell, and may change this gap markedly.", "The remaining notes are on the crystal's structure and ground state.", "r²SCAN leaves the 4f electron of trivalent Ce at the Fermi level, which can make an insulator a metal. A partly filled 4f shell has several states in r²SCAN, and a calculation can end in one that is up to 0.1 eV per atom above the lowest.", "A partly filled 5f shell has several states in r²SCAN, and a calculation can end in one that is up to 0.1 eV per atom above the lowest, with another gap and another ranking of the magnetic orders.", "r²SCAN puts the filled 5f levels of plutonium too high and the empty ones too low, so the real gap may be much wider than r²SCAN's.", "r²SCAN+rVV10 can choose the wrong magnetic order, or give one to a crystal that really has none."], "caution": "Some of these results are doubtful; see the notes after them.", "structure": {"cell": {"a": 8.316, "c": 21.691}, "sites": [["K", "3a", 0, 0, 0], ["K", "9e", 0.5, 0, 0], ["Ce", "3b", 0, 0, 0.5], ["Pu", "9d", 0.5, 0, 0.5], ["S", "6c", 0, 0, 0.2347], ["S", "18h", 0.1652, 0.8348, 0.0974]], "relaxed_in": "r²SCAN+rVV10", "starting_structure": "a calculated one from the Alexandria database"}, "values": {"band_gap_eV": 2.37, "gap_type": null, "least_direct_gap_eV": null, "band_gap_with_spin_orbit_eV": null}, "ground_state": {"method": "r²SCAN+rVV10", "program": "dft", "energy_above_hull_meV_per_atom": 0, "band_gap_eV": 0.35, "magnetic_order": "ferromagnetic", "kind_of_order_is_decided_in_this_method": false}, "notes_on_the_results": {"notes": ["HSE06's state is the lower of two that were found with the d or f orbitals filled differently, by 72 meV per atom.", "The remaining notes are on the crystal's structure and ground state.", "The ground state's moments on plutonium are the spins alone, without the orbital moments that spin–orbit coupling brings. The real moments on plutonium, and their order, may be quite different, or they may vanish.", "The magnetic order is undecided, since the lowest states are too close to rank with confidence."]}, "run_times": {"this_property": ["HSE06 single point with band energies, 2 runs (16 atoms, 16 k-points, bands at 2 k-points, spin-polarised): 3.9 to 5.2 min each on 16 vCPUs (AMD EPYC).", "PBEsol+U single point, 2 runs (16 atoms, 9 k-points, spin-polarised): 19 to 28 s each on 4 vCPUs (AMD EPYC).", "PBEsol+U search for the lowest filling of the orbitals (16 atoms, 9 k-points, spin-polarised, light settings): 83 s on 4 vCPUs (AMD EPYC).", "Together these used 2.6 vCPU-hours."]}}